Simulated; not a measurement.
{"formula": "RbSb", "space_group": "P2_12_12_1", "property": "relaxed structure and formation energy", "method": {"name": "r²SCAN+rVV10", "program": "dft", "known_error": "On compounds with a large volume per atom in our tests, it missed measured formation enthalpies by 0.06 eV per atom and volumes by 1.7% on average. Its competing phases and elements may have used any of our builds. Put on one zero, their energies agreed within 0.13 meV per atom in nine of ten, but about one magnetic run in fifty ended in another state."}, "notes": ["A learned potential took the relaxation's first steps, and DFT finished it. No distortion of lower symmetry was looked for, except any that an order of spins or orbitals brings, so the crystal may be unstable against one.", "The values with spin–orbit coupling rest on a further run, with no atom moved. All the others leave it out.", "The hull is built from a list of measured and predicted phases of these elements, in the same method. Most of those were relaxed by a learned potential and then loosely by DFT, which in a few left the potential's cell as it was.", "A label such as Rb1 counts that element's sites, in the structure's order.", "The formation energy is relative to bcc Rb and rhombohedral Sb.", "Without spin–orbit coupling, a narrow gap in r²SCAN+rVV10 of a compound of Sb, Te, Hg or Tl can be too wide as well as too narrow."], "structure": {"cell": {"a": 7.188, "b": 7.288, "c": 12.781}, "sites": [["Rb", "4a", 0.0909, 0.101, 0.4177], ["Rb", "4a", 0.1756, 0.3388, 0.7844], ["Sb", "4a", 0.0891, 0.554, 0.533], ["Sb", "4a", 0.177, 0.1694, 0.1214]], "relaxed_in": "r²SCAN+rVV10", "before_relaxation": {"source": "a measured one from the Crystallography Open Database", "space_group": "P2_12_12_1", "cell": {"a": 7.197, "b": 7.315, "c": 12.815}, "sites": [["Rb", "4a", 0.0926, 0.1028, 0.4169], ["Rb", "4a", 0.1744, 0.3443, 0.7866], ["Sb", "4a", 0.0897, 0.5551, 0.5341], ["Sb", "4a", 0.174, 0.1701, 0.1194]]}}, "values": {"formation_energy_eV_per_atom": -0.567, "energy_above_hull_meV_per_atom": 0, "cohesive_energy_eV_per_atom": 2.38, "band_gap_eV": 0.84, "gap_is_direct": true, "least_direct_gap_eV": 0.84, "density_g_per_cm3": 4.11, "volume_Å3_per_atom": 41.85, "magnetic_order": "none", "formation_energy_with_spin_orbit_eV_per_atom": -0.569, "band_gap_with_spin_orbit_eV": 0.81, "least_direct_gap_with_spin_orbit_eV": 0.81, "dimensions_of_bonding": 3, "is_polar": false, "nearest_neighbours_Å": {"Sb–Sb": 2.86, "Rb–Sb": 3.61}, "neighbours": {"Rb1": "6 Sb at 3.61 to 3.87 Å and 2 Rb at 3.97 and 4.00 Å [1 more Sb at 4.25 Å]", "Rb2": "8 Sb (5 at 3.63 to 3.80 and 3 at 4.28 to 4.48 Å) and 4 Rb (1 at 3.97, 1 at 4.00 and 2 at 4.52 Å)", "Sb1": "2 Sb at 2.86 and 2.87 Å (117° apart) and 6 Rb at 3.61 to 3.83 Å [1 more Rb at 4.25 Å]", "Sb2": "2 Sb at 2.86 and 2.87 Å (109° apart) and 9 Rb at 3.67 to 4.60 Å"}, "lowest_mixture_of_other_formulas": [{"formula": "Rb5Sb4", "space_group": "Cm", "share_of_atoms": 0.643, "formation_energy_eV_per_atom": -0.566, "structure_is_from": "the Materials Project"}, {"formula": "Rb2Sb3", "space_group": "Fmmm", "share_of_atoms": 0.357, "formation_energy_eV_per_atom": -0.455, "structure_is_by_analogy": true}], "energy_above_that_mixture_meV_per_atom": -41}, "measured": ["Measured at an unlisted temperature: a = 7.197 Å, b = 7.315 Å and c = 12.815 Å (Zeitschrift für Naturforschung B 34, 1678, 1979; COD 7221396). The relaxed volume is 0.8% smaller. In the measured cell, the relaxed fractional coordinates put every atom within 0.05 Å of its measured place.", "Measured: band gap 0.88 eV.", "Measured: density 4.08 g/cm³ (X-ray).", "Measured: formation enthalpy -100 kJ/mol (298.15 K, National Bureau of Standards selected value).", "Measured: volume 42.17 Å³/atom (diffraction)."], "notes_on_the_results": {"notes": ["Another structure of this formula, in space group P2_1/c, lies 2 meV per atom below the crystal, which counts as a tie, and has nearly the same volume.", "The relaxed crystal is itself among the listed phases, one from the Materials Project, and the Materials Project or the COD lists a sample in its space group.", "No moments survive from a start with parallel spins.", "The band gap is direct, at Γ."]}, "run_times": {"relaxation_and_ground_state": ["r²SCAN+rVV10 single point, 2 runs (16 atoms, 18 k-points): 24 s and 48 s (spin-polarised) on 4 vCPUs (Intel Xeon).", "r²SCAN+rVV10 relaxation, 2 runs (16 atoms): 15 s (72 k-points, 2 steps) and 19 s (36 k-points, 7 steps) on 16 vCPUs (AMD EPYC).", "r²SCAN+rVV10 single point with band energies (16 atoms, 36 k-points, bands at 72 k-points): 21 s on 16 vCPUs (AMD EPYC).", "r²SCAN+rVV10 single point with band energies (16 atoms, 36 k-points, bands at 4 k-points): 61 s on 4 vCPUs (Intel Xeon).", "r²SCAN+rVV10+SOC single point with band energies (16 atoms, 18 k-points, bands at 12 k-points): 50 s on 16 vCPUs (Intel Xeon).", "Together these used 37 vCPU-minutes."]}}